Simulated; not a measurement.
{"formula": "Sc8CoCu2", "space_group": "P-1", "property": "relaxed structure and formation energy", "method": {"name": "r²SCAN", "program": "dft", "known_error": "On magnetic metals in our tests, it missed measured formation enthalpies by 0.08 eV per atom and volumes by 2% on average. Its competing phases and elements may have used any of our builds. Put on one zero, their energies agreed within 0.13 meV per atom in nine of ten, but about one magnetic run in fifty ended in another state."}, "notes": ["A learned potential took the relaxation's first steps, and DFT finished it. No distortion of lower symmetry was looked for, except any that an order of spins or orbitals brings, so the crystal may be unstable against one.", "The hull is built from a list of measured and predicted phases of these elements, in the same method. Most of those were relaxed by a learned potential and then loosely by DFT, which in a few left the potential's cell as it was.", "In our tests the cohesive energies of 22 transition metals missed by 0.4 eV per atom on average, and a compound carries its elements' errors in proportion.", "The states at the Fermi level are averaged over about 0.1 eV.", "A label such as Sc1 counts that element's sites, in the structure's order.", "The formation energy is relative to hcp Sc (ferromagnetic in r²SCAN, unlike the real metal; the moments lower that metal by about 40 meV per Sc atom), ferromagnetic fcc Co (lower in r²SCAN than its usual form) and fcc Cu.", "r²SCAN puts the magnetic metals Cr, Fe and Co too low in energy beside many of their compounds, so one that has been made can seem unstable, most of all where that element is among its competing phases. In our tests, the formation energies of CoSb, Co₂P, Zr₂Co, HfCo₂, FeGe, FeSi and Cr₃Si lay about 0.1 to 0.2 eV per atom above measured ones, but those of Pt's alloys with Cr or Fe (CrPt₃, FePt, FePt₃ and Fe₃Pt) lay about as far below.", "r²SCAN can give a metal moments that are too large, or that the real one lacks, and can choose the wrong order."], "structure": {"cell": {"a": 4.976, "b": 6.295, "c": 8.349, "alpha": 108.6, "beta": 93.54, "gamma": 111.71}, "sites": [["Sc", "2i", 0.036, 0.1517, 0.7518], ["Sc", "2i", 0.2263, 0.4274, 0.2361], ["Sc", "2i", 0.3541, 0.8142, 0.6121], ["Sc", "2i", 0.3819, 0.7417, 0.9938], ["Co", "1a", 0, 0, 0], ["Cu", "2i", 0.2465, 0.3515, 0.5347]], "relaxed_in": "r²SCAN", "before_relaxation": {"source": "a calculated one from the Alexandria database", "space_group": "C2/m", "cell": {"a": 6.331, "b": 16.013, "c": 5.082, "beta": 117.67}, "sites": [["Sc", "4g", 0, 0.1969, 0], ["Sc", "4i", 0.2567, 0, 0.12], ["Sc", "8j", 0.2066, 0.384, 0.351], ["Co", "2c", 0, 0, 0.5], ["Cu", "4h", 0, 0.259, 0.5]]}}, "values": {"formation_energy_eV_per_atom": -0.078, "energy_above_hull_meV_per_atom": 87, "cohesive_energy_eV_per_atom": 4.15, "band_gap_eV": 0.0, "states_at_fermi_level_per_eV_per_atom": 0.86, "unenhanced_sommerfeld_coefficient_mJ_per_K2_per_mol_of_atoms": 2.04, "density_g_per_cm3": 4.02, "volume_Å3_per_atom": 20.49, "magnetic_order": "antiferromagnetic", "kind_of_order_is_decided_in_this_method": true, "net_moment_μB_per_formula_unit": 0.0, "dimensions_of_bonding": 3, "is_polar": false, "nearest_neighbours_Å": {"Sc–Co": 2.53, "Sc–Cu": 2.58}, "neighbours": {"Sc1": "1 Co at 2.53 Å, 2 Cu at 2.58 and 3.03 Å and 9 Sc at 3.08 to 3.62 Å", "Sc2": "1 Co at 2.55 Å, 2 Cu at 2.69 and 2.73 Å and 9 Sc at 3.05 to 3.62 Å [1 more Cu at 3.52 Å]", "Sc3": "3 Cu (1 at 2.61, 1 at 2.75 and 1 at 2.82 Å) and 9 Sc at 3.08 to 3.61 Å", "Sc4": "2 Co at 2.89 and 2.92 Å and 10 Sc at 2.98 to 3.67 Å", "Co": "8 Sc (4 at 2.53 to 2.55 and 4 at 2.89 to 2.92 Å) [distorted cube]", "Cu": "7 Sc at 2.58 to 3.03 Å and 1 Cu at 2.75 Å"}, "lowest_mixture_of_other_formulas": [{"formula": "Sc2Cu", "space_group": "Pnma", "share_of_atoms": 0.545, "formation_energy_eV_per_atom": -0.205, "structure_is_by_analogy": true}, {"formula": "Sc", "share_of_atoms": 0.273}, {"formula": "ScCo", "space_group": "Pm-3m", "share_of_atoms": 0.182, "formation_energy_eV_per_atom": -0.295, "structure_is_from": "the Materials Project"}], "energy_above_that_mixture_meV_per_atom": 87}, "notes_on_the_results": {"notes": ["The crystal's relaxation began in space group C2/m with 11 atoms in the primitive cell, and didn't keep that symmetry.", "Another structure of this formula, one from Alexandria in space group C2/m, lies 86 meV per atom below the crystal. That structure has a formation energy of −0.164 eV per atom and 20.0 Å³ per atom, and is listed with 11 atoms in its primitive cell. On its own mesh of k-points, that structure's gap is zero in r²SCAN."]}, "run_times": {"relaxation_and_ground_state": ["The learned potential PET-OMat, first guess at the structure, which DFT may not use (11 atoms): 12 s on 4 vCPUs (AMD EPYC).", "r²SCAN single point (11 atoms, 40 k-points, spin-polarised): 30 s on 4 vCPUs (Intel Xeon).", "r²SCAN single point, 21 runs: from 10 s (11 atoms, 240 k-points, light settings) to 4.7 min (44 atoms, 64 k-points, spin-polarised, light settings) on 16 vCPUs, summing to 28 min.", "r²SCAN relaxation, 3 runs (spin-polarised): from 64 s (11 atoms, 162 k-points, 6 steps) to 7.2 min (22 atoms, 96 k-points, 15 steps) on 16 vCPUs (Intel Xeon), summing to 9.7 min.", "r²SCAN single point with band energies (22 atoms, 192 k-points, bands at 294 k-points, spin-polarised): 8.2 min on 16 vCPUs (Intel Xeon).", "Together these used 12 vCPU-hours."]}}